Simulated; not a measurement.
{"formula": "TiV4Mo3", "space_group": "P4/mmm", "property": "optical response and colour of a metal", "method": {"name": "r²SCAN", "program": "dft", "known_error": "In our tests on 21 metals, its reflectance near 633 nm missed the measured one by 4 percentage points in the median, but by 19 to 28 in copper, TiN and AuAl₂, and in an earlier test by 38 in VN."}, "notes": ["The spectrum is that of independent particles, without local fields or spin–orbit coupling. The free electrons' damping isn't calculated, but taken as 0.1 eV. The transitions between bands are smeared by 0.1 eV, and their lifetimes, which would smooth peaks and dips, are left out.", "A reflectance is a flat surface's at normal incidence, and the colour is that of its mirror reflection in daylight. They and ε are means over polarisations. The film is free-standing and has that mean ε, and the sunlight is AM1.5G. The sphere is far smaller than the wavelength, and a value for a range is a mean over photon energy. The dip is the lowest clear local minimum from 390 to 750 nm, and its place is only rough.", "These are the figures of the magnetic order that is given, and can change much with that order. The plasma energy and colour can be far off if the moments are false.", "The lowest plasmon is taken as the first energy at which ε₁ rises through zero with an ε₂ under 2, or under 5 if that zero is sharp. The strongest peak of energy loss can lie far higher. Over 8 eV ε₁ often grazes zero, so the plasmon can be many eV wide, and another zero could have counted. Its energy hasn't been tested against measurement."], "caution": "The crystal's structure or ground state is in some doubt; see the notes after the results.", "values": {"unscreened_plasma_energy_of_free_electrons_eV": 6.42, "polarisation_of_plasmon_and_onset": "none, as they are those of the mean ε", "lowest_plasmon_eV": 10.82, "interband_onset_eV": null, "reflectance_percent": {"450 nm": 55, "550 nm": 58, "633 nm": 59, "650 nm": 59}, "permittivity_at_633_nm": {"ε1": -0.19, "ε2": 28}, "dip_in_reflectance": {"wavelength_nm": 420, "reflectance_percent": 54}, "interband_ε2": {"0.5 eV": 72, "0.75 eV": 53, "1 eV": 37, "1.25 eV": 30, "1.5 eV": 25, "2 eV": 27, "3 eV": 22, "5 eV": 13}, "plasmonic_quality_−ε1/ε2_at_633_nm": 0.01, "colour_CIELAB": {"L*": 81, "a*": -1, "b*": 2, "C*": 3}, "sunlight_absorbed_by_an_opaque_piece_percent": 35, "daylight_through_a_10_nm_film_percent": 16, "width_of_hyperbolic_range_eV": 0.0, "absorption_of_a_small_sphere_in_water_um2_per_um3": {"400 to 700 nm": 10, "700 to 1350 nm": 4.4}, "mean_interband_ε2_from_800_to_2500_nm": 41}, "structure": {"cell": {"a": 4.347, "c": 6.152}, "sites": [["Ti", "1a", 0, 0, 0], ["V", "4i", 0, 0.5, 0.2565], ["Mo", "1b", 0, 0, 0.5], ["Mo", "1c", 0.5, 0.5, 0], ["Mo", "1d", 0.5, 0.5, 0.5]], "relaxed_in": "r²SCAN", "starting_structure": "a calculated one from the Alexandria database"}, "ground_state": {"method": "r²SCAN", "program": "dft", "energy_above_hull_meV_per_atom": 36, "magnetic_order": "ferromagnetic"}, "notes_on_the_results": {"notes": ["The mean ε₁ first rises through zero at 2.10 eV, but with an ε₂ of 27 that is too damped to count as a plasmon. The lowest zero that is sharp, or has little loss, is the plasmon at 10.82 eV.", "Up to 8 eV, the mean ε₂ of the transitions between bands has a local peak of 4.1 at 7.3 eV. It is already over 1 at 0.3 eV, the lowest energy that is looked at, so no onset is given. A clear window, in which it stays under 1 just above the plasmon, is looked for only where the plasmon lies under 5 eV.", "At 633 nm, by axis, ε is 0.69 + 28i across c and −2.0 + 28i along c.", "The absorption of a small sphere of it in water has no strong, clear peak between 0.5 and 5 eV, but rises to 28 μm² per μm³ by 5 eV. The sphere's plasmon needs ε₁ near −3.5 and a small ε₂.", "From 1.69 eV to 2.34 eV, ε₁ is negative for one polarisation and positive for another. But to count as hyperbolic it has to be larger in size than ε₂ in both, and no such range is 0.05 eV wide. Within that stretch it comes nearest at 1.80 eV, where ε is 1.2 + 28i across c and −2.7 + 29i along c.", "The remaining notes are on the crystal's structure and ground state.", "DFT often gives a metal weak moments that the real one lacks, so this one's may not be real."]}, "run_times": {"this_property": ["r²SCAN single point with independent-particle optics (8 atoms, 720 k-points, 180-point k-mesh for the optics, 133 bands, k·p interpolation between the k-points, spin-polarised): 1.9 min on 4 vCPUs (AMD EPYC)."]}}